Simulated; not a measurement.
{"formula": "CaAl2SiO6", "space_group": "P2_1/c", "property": "Bader charges", "method": {"name": "r²SCAN, with Bader's analysis of the density", "program": "our DFT code", "known_error": "In our tests on over 100 crystals, our DFT code's and VASP's mean charges of an element differed by 0.01 e in the median, and by about 0.3 e at most, in perchlorates, where our DFT code's match a calculation with all the electrons."}, "notes": ["A Bader charge is not an oxidation state: in a salt it's usually smaller, and in an alloy it also counts how the atoms share the space.", "Our own script averages the atoms' charges, and gives any maximum of the density on a bond between two like atoms of a non-metal or metalloid to those atoms.", "The remaining notes are on the crystal's structure and ground state.", "The gap in r²SCAN is typically 20 to 30% too narrow, by our tests."], "caution": "The crystal's structure or ground state is in some doubt; see the notes after the results.", "values": {"mean_charges_e": {"Ca": 1.61, "Al": 2.58, "Si": 3.33, "O": -1.68}, "mean_basin_volumes_Å3": {"Ca": 11.3, "Al": 3.4, "Si": 2.8, "O": 14.2}}, "structure": {"cell": {"a": 9.602, "b": 8.668, "c": 5.279, "beta": 105.36}, "sites": [["Ca", "4e", 0.2328, 0.0616, 0.4854], ["Al", "4e", 0.0386, 0.1527, 0.8301], ["Al", "4e", 0.2437, 0.6605, 0.4855], ["Si", "4e", 0.4634, 0.1538, 0.1881], ["O", "4e", 0.1151, 0.2268, 0.1385], ["O", "4e", 0.1172, 0.5235, 0.2942], ["O", "4e", 0.1533, 0.6696, 0.7631], ["O", "4e", 0.3616, 0.6664, 0.2261], ["O", "4e", 0.3867, 0.5105, 0.6821], ["O", "4e", 0.4041, 0.2423, 0.9033]], "relaxed_in": "r²SCAN", "starting_structure": "a calculated one from the Materials Project"}, "ground_state": {"method": "r²SCAN", "program": "our DFT code", "energy_above_hull_meV_per_atom": 56, "magnetic_order": "none"}, "notes_on_the_results": {"notes": ["The remaining notes are on the crystal's structure and ground state.", "Another structure of this formula, one from the Materials Project in space group C2, lies 36 meV per atom below the crystal."]}, "run_times": {"this_property": ["Our DFT code, r²SCAN single point with Bader charges (40 atoms, 90 k-points): 45 s on 16 vCPUs (Intel Xeon)."]}}